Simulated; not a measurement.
{"formula": "Ba3P2O", "space_group": "Pbam", "property": "surface energy and band edges", "of": {"face": "(1 1 0)", "terminations": ["2 Ba, with P at 0.52 Å beneath it as cut", "Ba, with Ba at 0.26 Å and P at 0.67 Å beneath it as cut"]}, "method": {"name": "r²SCAN+rVV10 on a slab, with HSE06 for the band edges that are marked so", "program": "dft", "known_error": "In our tests on ten faces, ionisation energies were on average 0.4 eV off in HSE06 and 0.8 in r²SCAN, and up to 1.1 and 1.7 too low (MgO), and seven faces' affinities 0.3 and 0.4 eV off on average, and up to 0.9 and 1.2; the surface energy is untested."}, "notes": ["The band edges are the crystal's own, and leave out the face's states in the gap, which either side may hold.", "The cut breaks 15.0 Ba–P (3.27 to 3.55 Å) and 5.0 Ba–O (2.65 to 3.22 Å) bonds per nm², for the two new faces together.", "The slab's two sides differ, so its energy and stress are their means, and any pair of numbers is in the order of the terminations.", "The slab is bare and stoichiometric. A learned potential (PET-OMat) chose its cut and starting positions, from which r²SCAN+rVV10 relaxed it, with its middle held. A reconstruction may have been missed."], "caution": "Some of these results are doubtful; see the notes after them.", "values": {"mean_surface_energy_J_per_m2": 0.67, "ionisation_energy_eV": [1.87, 1.83], "electron_affinity_eV": [1.15, 1.12], "ionisation_energy_hse06_eV": [1.94, 1.94], "electron_affinity_hse06_eV": [0.89, 0.89], "empty_surface_states_below_conduction_bottom_eV": 0.31, "mean_tensile_surface_stress_averaged_over_directions_N_per_m": 0.2, "outer_atoms_move_out_from_slab_middle_A": [{"Ba": -0.37}, {"Ba": -0.53}]}, "structure": {"cell": {"a": 11.266, "b": 11.322, "c": 5}, "sites": [["Ba", "4g", 0.016, 0.1792, 0], ["Ba", "4g", 0.179, 0.505, 0], ["Ba", "4h", 0.2308, 0.756, 0.5], ["P", "4h", 0.0157, 0.4023, 0.5], ["P", "4h", 0.0985, 1.0133, 0.5], ["O", "4g", 0.2461, 0.2287, 0]], "relaxed_in": "r²SCAN+rVV10", "starting_structure": "a guess, made by putting other elements into another crystal's structure, and relaxing or resizing it with learned potentials", "slab": {"atoms": 72, "thickness_A": 24.0, "surface_cell": {"a": 5.0, "b": 15.97, "gamma": 90.0}}}, "ground_state": {"method": "r²SCAN+rVV10", "program": "dft", "energy_above_hull_meV_per_atom": 0, "magnetic_order": "none"}, "notes_on_the_results": {"notes": ["Those differ slightly, which adds to the error of any difference between the runs, and can by itself fail a check.", "The lowest of the face's empty states lies only 1.43 eV under the lower of the two vacuum levels. If it's on that side, it may reach well outside the face.", "The remaining notes are on the crystal's structure and ground state.", "At its size, the gap in r²SCAN+rVV10 is typically 20 to 40% too narrow, by our tests, and can be under half the real one."]}, "run_times": {"this_property": ["The learned potential PET-OMat, first guess at the structure, which DFT may not use (24 atoms): 10 s on 4 vCPUs (AMD EPYC).", "The learned potential PET-OMat, screening and relaxations of candidate slabs, 3 runs (at most 128 atoms): from 56 s (1 face) to 6.2 min (13 faces) on 16 vCPUs (AMD EPYC), summing to 9.3 min.", "r²SCAN+rVV10 relaxation in a fixed cell, 6 runs (cell with vacuum): from 29 s (24 atoms, 10 k-points, 10 steps) to 2.5 min (48 atoms, 32 k-points, 7 steps) on 16 vCPUs (AMD EPYC), summing to 7.5 min.", "r²SCAN+rVV10 single point, 23 runs: from 8 s (24 atoms, 54 k-points) to 14 min (144 atoms, 24 k-points, cell with vacuum) on 16 vCPUs, summing to 44 min.", "r²SCAN+rVV10 single point (24 atoms, 8 k-points, cell with vacuum): 32 s on 4 vCPUs (AMD EPYC).", "r²SCAN+rVV10 single point with band energies, 4 runs: from 9 s (24 atoms, 32 k-points, bands at 1 k-point) to 2.5 min (72 atoms, 12 k-points, bands at 18 k-points, cell with vacuum) on 16 vCPUs, summing to 6.2 min.", "HSE06 single point (24 atoms, 45 k-points): 31 s on 32 vCPUs (AMD EPYC).", "HSE06 single point, 2 runs (8 k-points, cell with vacuum): 65 s (24 atoms) and 3.2 min (48 atoms) on 16 vCPUs (AMD EPYC).", "r²SCAN+rVV10 relaxation in a fixed cell (24 atoms, 32 k-points, cell with vacuum, 4 steps): 5.0 min on 16 vCPUs (AMD EPYC).", "r²SCAN+rVV10 single point (24 atoms, 55 k-points, cell with vacuum): 86 s on 16 vCPUs (AMD EPYC).", "r²SCAN+rVV10 single point (24 atoms, 8 k-points, cell with vacuum): 2.8 min on 4 vCPUs (Intel Xeon).", "HSE06 single point (24 atoms, 8 k-points, cell with vacuum): 20 min on 16 vCPUs (Intel Xeon).", "Together these used 27 vCPU-hours.", "These runs were for 5 cuts of its faces together."]}}